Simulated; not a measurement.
{"formula": "CaCuScTeSe2", "space_group": "Cmcm", "property": "electric field gradients and quadrupole couplings", "method": {"name": "r²SCAN", "program": "dft", "known_error": "In our tests on 74 crystals, 83 quadrupole couplings of various elements lay typically 10% from the measured ones, and within 25% four times in five, though small ones can be far off."}, "notes": ["The gradients are for atoms at rest. Vzz is the tensor's principal value of largest size. A coupling is the size of eQVzz/h, for the isotope's tabulated quadrupole moment Q (Stone, IAEA, INDC(NDS)-0833, 2021).", "Spin–orbit coupling is left out, which can move the gradients at and beside Te. In our tests it moved some heavy elements' by next to nothing, and Bi's in Bi₂Se₃ by over half.", "The remaining notes are on the crystal's structure and ground state.", "r²SCAN puts Cu's and Ag's filled d levels too high, so such a compound's gap is typically 0.6 to 1.1 eV too narrow, and can close."], "values": {"sites": {"Ca": {"Vzz_1e21_V_per_m2": -1.34, "asymmetry": 0.4, "isotope": "43Ca", "quadrupole_coupling_size_MHz": 1.33, "highest_NQR_line_MHz": 0.279}, "Cu": {"Vzz_1e21_V_per_m2": 1.93, "asymmetry": 0.21, "Vzz_axis": "along a", "isotope": "63Cu", "quadrupole_coupling_size_MHz": 10.3, "highest_NQR_line_MHz": 5.17}, "Sc": {"Vzz_1e21_V_per_m2": 1.27, "asymmetry": 0.16, "isotope": "45Sc", "quadrupole_coupling_size_MHz": 6.76, "highest_NQR_line_MHz": 1.44}, "Te": {"Vzz_1e21_V_per_m2": 7.9, "asymmetry": 0.22}, "Se": {"Vzz_1e21_V_per_m2": 6.6, "asymmetry": 0.55}}}, "structure": {"cell": {"a": 3.955, "b": 13.538, "c": 10.691}, "sites": [["Ca", "4c", 0, 0.2161, 0.25], ["Cu", "4c", 0, 0.5243, 0.25], ["Sc", "4a", 0, 0, 0], ["Te", "4c", 0, 0.9018, 0.25], ["Se", "8f", 0, 0.3707, 0.5678]], "relaxed_in": "r²SCAN", "starting_structure": "a calculated one from the Open Quantum Materials Database"}, "ground_state": {"method": "r²SCAN", "program": "dft", "energy_above_hull_meV_per_atom": 61, "magnetic_order": "none"}, "notes_on_the_results": {"notes": ["By Löwdin's projections, Cu's d orbitals hold 9.79 electrons, and dxy + dx²−y² − (dxz + dyz)/2 − dz² is −0.01, with z along the axis of Vzz. These counts move charge from anions to cations, so they compare only between sites with like neighbours, and to about 0.03 electron. A positive imbalance makes Vzz more positive, but uneven p orbitals, which aren't counted, often outweigh it."]}, "run_times": {"this_property": ["r²SCAN single point with electric field gradients (12 atoms, 144 k-points): 23 s on 4 vCPUs (AMD EPYC).", "r²SCAN single point (12 atoms, 144 k-points): 29 s on 4 vCPUs (AMD EPYC).", "Together these used 3.5 vCPU-minutes."]}}